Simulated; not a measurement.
{"formula": "Sc9Te2", "space_group": "Cmc2_1", "property": "magnetic ground state among collinear orders", "method": {"name": "r²SCAN", "program": "dft", "known_error": "On metals with no moment on V to Ni or in an f shell in our tests, it told rightly whether a magnet has a net moment or is an antiferromagnet in 4 of 7, gave moments to 7 of 18 that have no magnetic order, and made weak magnets' moments several times too large."}, "notes": ["The moments are spins alone, and a site's is that within a sphere whose radius is about 0.4 of its atom's shortest bond.", "A label such as Sc1 counts that element's sites, in the structure's order.", "The values with spin–orbit coupling rest on a further run, with no atom moved and the spins started along c. All the others leave it out."], "caution": "Some of these results are doubtful; see the notes after them.", "values": {"magnetic_order": "ferrimagnetic", "kind_of_order_is_decided_in_this_method": false, "net_moment_μB_per_formula_unit": 0.11, "magnetisation_T": 0.005, "site_moments_μB": {"Sc1": 0.14, "Sc2": 0.07, "Sc4": -0.09, "Sc6": -0.09, "Sc9": 0.1, "Sc10": -0.06, "Sc11": 0.14, "Sc12": -0.11, "Sc13": 0.2, "Sc14": -0.19}, "spin_polarisation_at_fermi_level_percent": -1, "with_spin_orbit": {"sizes_of_spin_moments_μB": {"Sc": {"from": 0.0, "to": 0.2}}, "net_spin_moment_μB_per_formula_unit": 0.09}, "without_it_on_the_same_k_points": {"sizes_of_spin_moments_μB": {"Sc": {"from": 0.0, "to": 0.2}}, "net_spin_moment_μB_per_formula_unit": 0.09}, "list_of_orders": [{"order": "the ground state's order (spins opposed in none of the Sc11–Sc13 pairs at 3.22 Å, all of the Sc12–Sc13 pairs at 3.65 Å, all of the Sc1–Sc14 pairs at 3.69 Å, all of the Sc1–Sc12 pairs at 5.60 Å, none of the Sc1–Sc13 pairs at 5.89 Å and none of the Sc1–Sc11 pairs at 6.23 Å)", "energy_meV_per_magnetic_atom": 0}, {"order": "spins opposed in none of the Sc11–Sc13 pairs at 3.22 Å, all of the Sc12–Sc13 pairs at 3.65 Å, none of the Sc1–Sc14 pairs at 3.69 Å, all of the Sc1–Sc12 pairs at 5.60 Å, all of the Sc1–Sc13 pairs at 5.89 Å and all of the Sc1–Sc11 pairs at 6.23 Å", "energy_meV_per_magnetic_atom": 1.1}, {"order": "spins opposed in none of the Sc11–Sc13 pairs at 3.22 Å, all of the Sc12–Sc13 pairs at 3.65 Å, none of the Sc1–Sc14 pairs at 3.69 Å, none of the Sc1–Sc12 pairs at 5.60 Å, none of the Sc1–Sc13 pairs at 5.89 Å and all of the Sc1–Sc11 pairs at 6.23 Å", "energy_meV_per_magnetic_atom": 1.5}]}, "structure": {"cell": {"a": 7.772, "b": 15.609, "c": 17.393}, "sites": [["Sc", "4a", 0, 0.0145, 0], ["Sc", "4a", 0, 0.068, 0.2079], ["Sc", "4a", 0, 0.1368, 0.7681], ["Sc", "4a", 0, 0.1825, 0.3693], ["Sc", "4a", 0, 0.2251, 0.5907], ["Sc", "4a", 0, 0.2648, 0.0779], ["Sc", "4a", 0, 0.3255, 0.8627], ["Sc", "4a", 0, 0.3871, 0.3067], ["Sc", "4a", 0, 0.4234, 0.7151], ["Sc", "4a", 0, 0.4754, 0.4863], ["Sc", "8b", 0.2176, 0.0116, 0.3446], ["Sc", "8b", 0.2181, 0.2383, 0.2323], ["Sc", "8b", 0.2191, 0.1745, 0.9249], ["Sc", "8b", 0.2191, 0.4259, 0.1514], ["Te", "8b", 0.2469, 0.3802, 0.5901], ["Te", "8b", 0.2485, 0.3694, 0.9868]], "relaxed_in": "r²SCAN", "starting_structure": "a calculated one from the Materials Project"}, "ground_state": {"method": "r²SCAN", "program": "dft", "energy_above_hull_meV_per_atom": 1}, "notes_on_the_results": {"notes": ["Another order lies about as low in the rougher runs, and the net moment is small, so the kind of order isn't decided.", "By their coarse meshes of k-points, the list's energies can be several meV off.", "The polarisation is averaged over about 0.1 eV, and is negative since it favours the minority spin.", "Spins are parallel out to 3.41 Å, and opposed in all of the Sc12–Sc13 pairs at 3.65 Å and in all of the Sc11–Sc14 pairs at 3.65 Å. The pairs that Te bridges at over 140° are Sc–Te–Sc at 5.89 Å (141°), all parallel. DFT often gives a metal weak moments that the real one lacks, so this one's may not be real.", "This is the lowest state found from 45 collinear starts. The list's distances and energies, per magnetic atom, are from rougher runs with fewer k-points, on the structure relaxed from parallel spins. Some spins of a parallel start turned over by themselves, so there is no relaxed parallel state to compare with. The list leaves out further states, from +2.1 up. The atoms that count as magnetic here are half of the Sc."]}}